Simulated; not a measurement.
{"formula": "AuAlTe", "space_group": "C2/m", "property": "optical response and colour of a metal", "method": {"name": "r²SCAN+rVV10", "program": "dft", "known_error": "In our tests on 21 metals, its reflectance near 633 nm missed the measured one by 4 percentage points in the median, but by 19 to 28 in copper, TiN and AuAl₂, and in an earlier test by 38 in VN."}, "notes": ["The spectrum is that of independent particles, without local fields or spin–orbit coupling. The free electrons' damping isn't calculated, but taken as 0.1 eV. The transitions between bands are smeared by 0.1 eV, and their lifetimes, which would smooth peaks and dips, are left out.", "A reflectance is a flat surface's at normal incidence, and the colour is that of its mirror reflection in daylight. They and ε are means over polarisations. The film is free-standing and has that mean ε, and the sunlight is AM1.5G. The sphere is far smaller than the wavelength, and a value for a range is a mean over photon energy. The dip is the lowest clear local minimum from 390 to 750 nm, and its place is only rough.", "r²SCAN+rVV10 puts the filled d bands of Au too high, so any transitions from them begin too low, in a true metal by some tenths of an eV. Local fields would change ε most for light polarised perpendicular to its layers.", "The lowest plasmon is taken as the first energy at which ε₁ rises through zero with an ε₂ under 2, or under 5 if that zero is sharp. The strongest peak of energy loss can lie far higher. Over 8 eV ε₁ often grazes zero, so the plasmon can be many eV wide, and another zero could have counted. Its energy hasn't been tested against measurement."], "values": {"unscreened_plasma_energy_of_free_electrons_eV": 1.55, "least_unscreened_plasma_energy_over_polarisations_eV": 1.3, "polarisation_of_plasmon_and_onset": "in the direction in which the crystal conducts best", "lowest_plasmon_eV": 15.81, "interband_onset_eV": null, "reflectance_percent": {"450 nm": 42, "550 nm": 42, "633 nm": 44, "650 nm": 44}, "permittivity_at_633_nm": {"ε1": 9.5, "ε2": 11}, "dip_in_reflectance": {"wavelength_nm": 500, "reflectance_percent": 42}, "interband_ε2": {"0.5 eV": 1.2, "0.75 eV": 3.2, "1 eV": 8.5, "1.25 eV": 13, "1.5 eV": 19, "2 eV": 11, "3 eV": 17, "5 eV": 7.6}, "colour_CIELAB": {"L*": 71, "a*": 2, "b*": 0, "C*": 2}, "sunlight_absorbed_by_an_opaque_piece_percent": 57, "daylight_through_a_10_nm_film_percent": 35, "width_of_hyperbolic_range_eV": 0.0, "absorption_of_a_small_sphere_in_water_um2_per_um3": {"400 to 700 nm": 8.2, "700 to 1350 nm": 1.8}, "mean_interband_ε2_from_800_to_2500_nm": 9.1}, "structure": {"cell": {"a": 11.19, "b": 4.342, "c": 6.72, "beta": 116.63}, "sites": [["Au", "4i", 0.071, 0, 0.3308], ["Al", "4i", 0.3225, 0, 0.4783], ["Te", "4i", 0.3934, 0, 0.15]], "relaxed_in": "r²SCAN+rVV10", "starting_structure": "a calculated one from the Alexandria database"}, "ground_state": {"method": "r²SCAN+rVV10", "program": "dft", "energy_above_hull_meV_per_atom": 59, "magnetic_order": "none"}, "notes_on_the_results": {"notes": ["The free electrons' plasma energy is 1.55 eV (1.7 at 14° from a, 1.6 along b and 1.3 at 13° from c). The plasmon is given for light polarised in the direction in which the crystal conducts best. That polarisation's ε₁ first rises through zero at 0.37 eV, but with an ε₂ of 7.5 that is too damped to count as a plasmon. The lowest zero that is sharp, or has little loss, is the plasmon at 15.81 eV.", "Up to 8 eV, the mean ε₂ of the transitions between bands has local peaks of 21 at 1.6 eV and 19 at 3.2 eV. For light polarised in the direction in which the crystal conducts best, the ε₂ of the transitions between bands is already over 1 at 0.3 eV, the lowest energy that is looked at, so no onset is given. A clear window, in which it stays under 1 just above the plasmon, is looked for only where the plasmon lies under 5 eV.", "At 633 nm, by axis, ε is −2.5 + 17i along b, 13 + 0.86i at 8° from c and 18 + 16i nearly perpendicular to the bc plane. Depending on the polarisation, the reflectance runs from 32 to 54%, a contrast of 22 points.", "The absorption of a small sphere of it in water has no strong, clear peak between 0.5 and 5 eV, but rises to 69 μm² per μm³ by 5 eV. The sphere's plasmon needs ε₁ near −3.5 and a small ε₂.", "From 3.21 eV to 4.07 eV, ε₁ is negative for one polarisation and positive for another, and that is the widest of several such stretches. But to count as hyperbolic it has to be larger in size than ε₂ in both, and no such range is 0.05 eV wide. Within that stretch it comes nearest at 3.67 eV, where ε is −7.8 + 16i nearly perpendicular to the bc plane and 9.8 + 20i at 9° from c."]}, "run_times": {"this_property": ["r²SCAN+rVV10 single point with independent-particle optics (6 atoms, 420 k-points, 42 empty bands): 44 min on 4 vCPUs (AMD EPYC)."]}}